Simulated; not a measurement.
{"formula": "AgAl5S8", "space_group": "F-43m", "property": "lattice thermal conductivity", "of": {"temperature_K": 300}, "method": {"name": "the phonons' Boltzmann equation with three-phonon, four-phonon and isotope scattering, and wave-like tunnelling between branches, on forces from r²SCAN", "program": "The DFT code, phono3py 4.13 and FourPhonon 1.3, with our own scripts for the force constants", "known_error": "In our test of r²SCAN near 300 K on 44 crystals that are bonded in three dimensions, it lay typically 13% above single crystals' measured values and 50% above polycrystals', and one in ten was off by a factor of 2."}, "notes": ["The crystal is taken as perfectly ordered, and any mixing of its elements on one kind of site, as in a solid solution, would usually lower the conductivity, and greatly if their masses differ widely.", "The conductivity is a mean over directions, for the perfect lattice as it is at 0 K, whether or not that survives to this temperature.", "The force constants were fitted to the forces in 56 randomly displaced supercells, with Born charges found by perturbation theory with r²SCAN.", "The strongest bonds set the cubic forces' share, which says little of a loosely held atom.", "The carriers' medians are weighted by the heat that each mode carries, and that of the free path needn't be the product of the other two. These medians follow whichever modes still carry the heat, so more scattering can raise them.", "Branches are counted from the lowest at each wavevector.", "The phonons' mesh has 729 wavevectors, and a listed mode's share of the heat is that of all its equivalent wavevectors together. The modes nearest Γ also stand for the longer waves that the mesh misses, so their shares, and those of the lowest frequencies, depend on the mesh.", "Tunnelling between branches is in the conductivity, and is left out of the shares of the heat and of the medians.", "An element's sites are numbered in the order in which the structure lists them.", "Wavevectors q are in the reciprocal axes of the conventional cell.", "The remaining notes are on the crystal's structure and ground state.", "r²SCAN puts Cu's and Ag's filled d levels too high, so such a compound's gap is typically 0.6 to 1.1 eV too narrow, and can close."], "values": {"conductivity_W_per_m_K": 3.1, "isotopically_pure_conductivity_W_per_m_K": 3.1, "conductivity_in_100_nm_grains_W_per_m_K": 2.3, "frequency_below_which_heat_is_carried_in_100_nm_grains_cm-1": {"50%": 105, "90%": 243}, "percent_of_heat_by_the_lowest_three_branches_in_100_nm_grains": 47, "lattice_thermal_diffusivity_mm2_per_s": 1.6, "isochoric_heat_capacity_MJ_per_m3_K": 1.93, "heat_carriers": {"median_free_path_nm": 18, "median_speed_km_per_s": 2.9, "median_lifetime_ps": 6.4, "percent_of_heat_capacity_that_carries_half_the_heat": 0.7}, "frequency_below_which_heat_is_carried_cm-1": {"50%": 56, "90%": 220}, "percent_of_heat_by_frequency_cm-1": {"0 to 50": 47, "50 to 100": 16, "100 to 150": 14, "150 to 200": 10, "200 to 250": 8, "250 to 300": 2, "over 300": 4}, "percent_of_heat_by_branch": {"1": 19, "2": 19, "3": 23, "4": 2, "5": 3, "6": 3, "7 to 42": 31}, "modes_that_carry_the_most_heat": [{"branch": 3, "at": "q = (1/9, 1/9, 1/9)", "equivalent_wavevectors": 8, "frequency_cm-1": 44, "speed_km_per_s": 6.5, "lifetime_ps": 25, "percent_of_heat": 12.2}, {"branch": 2, "at": "q = (1/9, 1/9, 1/9)", "equivalent_wavevectors": 8, "frequency_cm-1": 19, "speed_km_per_s": 2.9, "lifetime_ps": 62, "percent_of_heat": 6.2}, {"branch": 1, "at": "q = (1/9, 1/9, 1/9)", "equivalent_wavevectors": 8, "frequency_cm-1": 19, "speed_km_per_s": 2.9, "lifetime_ps": 62, "percent_of_heat": 6.2}, {"branch": 3, "at": "q = (2/9, 0, 0)", "equivalent_wavevectors": 6, "frequency_cm-1": 44, "speed_km_per_s": 5.7, "lifetime_ps": 14, "percent_of_heat": 3.8}, {"branch": 1, "at": "q = (2/9, 0, 0)", "equivalent_wavevectors": 6, "frequency_cm-1": 29, "speed_km_per_s": 3.6, "lifetime_ps": 26, "percent_of_heat": 2.9}, {"branch": 2, "at": "q = (2/9, 0, 0)", "equivalent_wavevectors": 6, "frequency_cm-1": 29, "speed_km_per_s": 3.6, "lifetime_ps": 26, "percent_of_heat": 2.9}, {"branch": 2, "at": "q = (2/9, 2/9, 0)", "equivalent_wavevectors": 12, "frequency_cm-1": 41, "speed_km_per_s": 3.5, "lifetime_ps": 17, "percent_of_heat": 2.8}, {"branch": 3, "at": "q = (2/9, 2/9, 0)", "equivalent_wavevectors": 12, "frequency_cm-1": 65, "speed_km_per_s": 4.5, "lifetime_ps": 9.9, "percent_of_heat": 2.8}], "heat_capacity_weighted_anharmonic_linewidth_percent_of_frequency": 2.2, "cubic_forces_at_classical_thermal_displacements_percent_of_harmonic": 16, "four_phonon_percent_of_heat_carrying_phonons_scattering": 8, "tunnelling_percent_of_conductivity": 13}, "structure": {"cell": {"a": 10.12}, "sites": [["Ag", "4a", 0, 0, 0], ["Al", "4c", 0.25, 0.25, 0.25], ["Al", "16e", 0.6318, 0.6318, 0.6318], ["S", "16e", 0.3832, 0.3832, 0.3832], ["S", "16e", 0.8632, 0.8632, 0.8632]], "relaxed_in": "r²SCAN", "starting_structure": "a calculated one from the Materials Project"}, "ground_state": {"method": "r²SCAN", "program": "dft", "energy_above_hull_meV_per_atom": 27, "magnetic_order": "none"}, "notes_on_the_results": {"notes": ["The conductivity would be 8% higher without four-phonon scattering, and unchanged in the relaxation-time approximation.", "Our own correction for the longest sound waves, which phono3py's mesh samples poorly, gives 14% of the conductivity.", "The grains' walls are taken to scatter every phonon. The conductivity in grains includes 0.37 W/(m K) of tunnelling, which was calculated again with the walls' scattering added to the modes' widths.", "Tunnelling isn't calculated again for the mean values without four-phonon scattering and with one isotope of each element, but is held at 0.40 W/(m K).", "By the fitted force constants, the lowest optical mode at Γ is 95 cm⁻¹, with 68% of its kinetic energy on Ag and 23% on S (14% on S1); and the lowest mode of the waves that double the cell, at L, is 53 cm⁻¹, moving the atoms mostly across the wavevector, with 56% of its kinetic energy on Ag, 27% on S (21% on S2) and 17% on Al (16% on Al2). A mode can be low because its atoms are heavy, so these shares needn't show which atom is held most loosely.", "A separate calculation of its harmonic spectrum, by frozen waves, found no imaginary mode at its own wavevectors."]}, "run_times": {"this_property": ["Drawing of randomly displaced supercells: 1 s on 4 vCPUs (AMD EPYC).", "r²SCAN single point, 60 runs: from 8 s (42 atoms, 9 k-points) to 17 s (70 atoms, 12 k-points) on 16 vCPUs (AMD EPYC), summing to 12 min.", "r²SCAN DFPT permittivity and Born charges with their ground state (14 atoms, 4×4×4 k-mesh, further k-points of its own for the field's response): 10 s on 16 vCPUs (AMD EPYC).", "phono3py and FourPhonon, phonon Boltzmann transport with three-phonon scattering and randomly sampled four-phonon processes, after a fit of force constants to given forces (14 atoms, 729 three-phonon q-points): 87 s on 16 vCPUs (AMD EPYC).", "Together these used 3.5 vCPU-hours."]}}